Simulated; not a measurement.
{"property": "capture of carriers at a defect's level", "host": "α-Al₂O₃", "formula": "Al2O3", "space_group": "R-3c", "defect": "Cl on a site of O next to a vacancy of Al", "symbol": "Cl_O–v_Al", "level": "(+3/+2)", "series": ["Capture at the levels of Cl_O–v_Al in α-Al₂O₃", "Capture at the (+3/+2) level of Cl_O in α-Al₂O₃, alone and with a neighbouring defect", "Capture at the (+3/+2) level of v_Al in α-Al₂O₃, alone and with a neighbouring defect"], "method": "Every value is calculated by DFT, and not measured, in our plane-wave PAW DFT code. Each is under its method's name: the screened hybrid HSE06; DD-r²SCAN, which is r²SCAN with a share of 1/ε∞ = 0.322 of unscreened exact exchange; the middle-range hybrid HISS; or plain r²SCAN, whose gap is too narrow. The cell has 190 sites, on r²SCAN's lattice, with one mean-value k-point and smooth cutoffs centred on 510 eV (HSE06 and HISS) and 540 eV (DD-r²SCAN and r²SCAN). Each charge's start came from a search of many sites, shapes and spins in r²SCAN and HSE06, on an earlier build. HSE06 relaxed those starts. To find two states that a downhill path joins, one charge's structure is then given the other charge and relaxed. Each method relaxed both states at those spins, and followed each along the line through the minima, with closed shells kept unpolarised. Lower electronic states were searched for at both minima's structures, and not at the other points. The points take a looser SCF tolerance than the default, which moved a test's energy by under 0.2 meV. Where the carrier leaves its orbital on the defect, the difference of the two curves is extended as a straight line. Levels have Kumagai and Oba's correction (Phys. Rev. B 89, 195205), and count from that method's own band edges. The ions beyond the cell are added, as a second vibration that a point charge displaces, to the relaxation energies, Huang–Rhys factors, light, barriers and cross-sections. Cross-sections follow Alkauskas, Yan and Van de Walle (Phys. Rev. B 90, 075202), on each method's anharmonic curves. All take HSE06's electron–phonon coupling with the bands within 26 meV of the edge, uncorrected for the cell's charge, and a point charge's Sommerfeld factor at HSE06's harmonic mean mass. That analysis is by our own code. There is no spin–orbit coupling, dispersion term, vibrational entropy or narrowing of the gap by vibrations.", "lab_check": {"result": "This kind missed most of the marks that were set before it was compared with measurements. Only its levels passed. The figures are HSE06's, mostly for Si, Ge and GaN, and no gate oxide or silicon nitride was checked.", "levels": "Passed in HSE06 and DD-r²SCAN, and missed in the other two. 55 of 57 were found, and missed by 0.13 eV on average (10% of the gap), and by up to 0.67. DD-r²SCAN's missed by 0.13, HISS's by 0.18 and r²SCAN's by 0.28. Differences within a host missed by 0.14 eV, which is 90% of their mean size, though those over 0.2 eV had the right sign in 93% of pairs. The only three in oxides (Ga₂O₃ and ZnO) were all about 0.4 eV too shallow (34 to 71% of their depth). HSE06's gaps of GaN and AlN are 8% too narrow, and the other hybrids' 5 to 16% too wide. Oxides' gaps may be further off.", "relaxation_energies": "Missed. 20 were too large by 0.17 eV on average (53% of the measured mean), as an offset and not a factor, and the other hybrids' were larger still. In GaN about 0.07 eV of that comes from how the measured ones are defined. Changes within a host were good to 28%, and those over 0.1 eV had the right sign in 96% of pairs. Ten phonon energies were 37% too low, largely as they leave out the ions beyond the cell.", "light": "Missed. All 16 energies were too low, by 0.45 eV on average (17%; DD-r²SCAN's missed by 12% and HISS's by 11%) and by up to 1.3 in ZnO, though changes over 0.2 eV within a host all had the right sign. Ten widths in GaN were within 11% on average, but their order was unreliable.", "cross_sections": "Missed badly. 30 of 44 got a value. The 16 that release under three times their relaxation energy were off by a median factor of 10, and by up to 10⁵. The other 14 were off by a median factor of about 6,000, and by up to 10¹⁰ or more, nearly all too low, as were all 7 at attractive centres.", "barriers": "Missed. The cross-sections' own had a value for only 11, which missed by 0.02 eV on average, or as much as their size. Of the 16 classical barriers on the curves, 8 were under 0.1 eV, and the rest were 0.12 to 2.3 eV. So a high barrier or a small cross-section here doesn't show that the real capture is slow."}, "known_error": "A random sample, of 69 levels of 25 defects, was repeated in HSE06 in a cell about twice as large, at one k-point. In gaps over 2 eV the levels moved by 0.3% of the gap on average, the relaxation energies by 1.5% of their mean and the barriers by 5% of theirs. In narrower gaps those were 1.3%, 7% and 27%, the last mostly in a few cases. Cross-sections typically moved under twofold, but at worst by over 10⁵ (in Ge). By the later, fuller set of those repeats, about one in nine distances between the minima, and one in seven Huang–Rhys factors, moved by 10% or more. Searching 26 crossings in all coordinates changed their barriers by about 20% of their mean, and lowered 5 by over 0.1 eV. In a small cell, VASP's HSE06 repeated 172 sums of the two relaxation energies to 0.3% of their mean in the wider gaps, and to 0.5% in the narrower. In one more it ended in another electronic state, and was 55% higher. A barrier that rests on an extended curve is rough. Searching 61 defects again, with three times the random moves, found a lower state at 7 of their 183 stable charges (4%).", "definitions": "Q is the mass-weighted distance along the straight line from the higher charge's minimum (x = 0) to the lower's (x = 1). A charge's relaxation energy is its energy at the other's structure above its own minimum. Its phonon energy is from the cell's curvature along Q about that minimum, and its Huang–Rhys factor counts the phonons in its relaxation. A barrier on the curves is the least classical energy at which the two states meet, with the carrier at its band's edge. Tunnelling or a crossing off the line can make a real activation energy far lower, and a repulsive centre's field adds to it. Marcus's is (released − λ)²/4λ, for the mean relaxation energy λ, where the two are within twofold. A capture is inverted if it releases more than the final charge's relaxation energy. Light's energies are vertical ones, between the level and that band's edge. They're given where they lie in the gap and both charges keep the carrier on the defect, and don't show that it glows. A width is at half height, for a Gaussian. It takes one vibration along the line for all those in the cell, and so is narrower than they would give wherever soft and stiff ones both take part. A cross-section is for direct capture by many phonons alone, into one final structure, and is the coefficient over √(3kT/m), with the density-of-states mass. It leaves out capture through excited or hydrogen-like states, other vibrations, Auger capture and light, so a real one can be far larger. The carrier is taken to be in its band, though many oxides trap holes by themselves. A host's atom between the sites, with an empty site beside it, has sometimes just swung aside by about 1 Å, with its bonds whole. A small v is a vacancy.", "notes_with_values_in_HSE06_unless_they_name_another_method": ["Some of these results are doubtful; see the notes after them."], "band_gap_eV": {"HSE06": 8.11, "DD-r²SCAN": 10.15, "HISS": 9.45, "r²SCAN": 7.15}, "level_above_valence_band_eV": {"HSE06": 0.47, "DD-r²SCAN": 1.5, "HISS": 0.94, "r²SCAN": -0.66}, "distance_between_the_minima_u½Å": {"HSE06": 1.76, "DD-r²SCAN": 1.84, "HISS": 1.85, "r²SCAN": 5.43}, "longest_move_of_an_atom_Å": {"HSE06": 0.15, "DD-r²SCAN": 0.19, "HISS": 0.19, "r²SCAN": 0.79}, "part_of_each_relaxation_energy_from_ions_beyond_the_cell_eV": 0.39, "states": [{"charge": 3, "net_spin_μB": 1, "structure_in_HSE06": "One Cl lies 0.91 Å from a 6-fold site of Al, with 1 O at 1.65 Å and 2 Al at 2.54 to 2.63 Å. A 4-fold site of O is empty, 1.08 Å from the Cl.", "relaxation_energy_eV": {"HSE06": 1.2, "DD-r²SCAN": 1.51, "HISS": 1.5}, "phonon_energy_meV": {"HSE06": 49, "DD-r²SCAN": 53, "HISS": 52}, "Huang_Rhys_factor": {"HSE06": 20.0, "DD-r²SCAN": 25.0, "HISS": 25.0}}, {"charge": 2, "net_spin_μB": 2, "structure_in_HSE06": "One Cl lies 0.98 Å from a 6-fold site of Al, with 1 O at 1.65 Å and 2 Al at 2.52 to 2.55 Å. A 4-fold site of O is empty, 1.03 Å from the Cl.", "relaxation_energy_eV": {"DD-r²SCAN": 1.6, "HISS": 1.58, "r²SCAN": 1.22}, "phonon_energy_meV": {"HSE06": 53, "DD-r²SCAN": 57, "HISS": 57}, "Huang_Rhys_factor": {"HSE06": 18.0, "DD-r²SCAN": 25.0, "HISS": 25.0}}], "electron_capture": {"reaction": "Cl_O–v_Al(+3) + e⁻ → Cl_O–v_Al(+2)", "centre": "attractive", "energy_released_eV": {"HSE06": 7.65, "DD-r²SCAN": 8.65, "HISS": 8.51, "r²SCAN": 7.81}, "barrier_rests_on_an_extended_curve_in": "HSE06, DD-r²SCAN and HISS", "barrier_on_the_curves_eV": {"HSE06": "over 2.5", "DD-r²SCAN": "over 2.5", "HISS": "over 2.5"}, "Marcus's_barrier_eV": {"HSE06": "over 2.5", "DD-r²SCAN": "over 2.5", "HISS": "over 2.5"}, "emitted_light_eV": {"HSE06": 6.49, "DD-r²SCAN": 7.05, "HISS": 6.92, "r²SCAN": 6.59}, "its_width_at_0_K_eV": {"DD-r²SCAN": 0.74, "HISS": 0.72}, "doubts_on_the_cross_section": "In HSE06 the capture releases over three times its relaxation energy, where one vibration gives far too little, and other routes usually take over. An attractive centre often captures much faster through its hydrogen-like states.", "direct_multiphonon_cross_section_at_300_K_cm²": {"HSE06": "under 1e-24", "DD-r²SCAN": "under 1e-24", "HISS": "under 1e-24"}, "in_HSE06": {"coupling_eV_per_u½Å": 0.018, "coupling_taken_at": "Cl_O–v_Al(+2)", "Sommerfeld_factor_at_300_K": 30.0}}, "hole_capture": {"reaction": "Cl_O–v_Al(+2) + h⁺ → Cl_O–v_Al(+3)", "centre": "repulsive", "energy_released_eV": {"HSE06": 0.47, "DD-r²SCAN": 1.5, "HISS": 0.94, "r²SCAN": -0.66}, "barrier_on_the_curves_eV": {"DD-r²SCAN": 0.0, "HISS": 0.06}, "Marcus's_barrier_eV": {"HSE06": 0.11, "DD-r²SCAN": 0.0, "HISS": 0.06}, "absorbed_light_that_frees_the_carrier_eV": {"HSE06": 1.62, "DD-r²SCAN": 3.09, "HISS": 2.52, "r²SCAN": 0.56}, "doubts_on_the_cross_section": "In HISS the curves cross close to the minimum at which the coupling was taken, where a coupling that is linear in the move vanishes, so the cross-section may be off tenfold or more, mostly by being too small. A point charge overstates the repulsion of so heavy or weakly screened a carrier.", "direct_multiphonon_cross_section_at_300_K_cm²": {"HSE06": 7.6e-22, "HISS": 2.6e-21}, "its_range_among_the_hybrids_in_decades": 0.5, "in_HSE06": {"coupling_eV_per_u½Å": 0.089, "coupling_taken_at": "Cl_O–v_Al(+2)", "Sommerfeld_factor_at_300_K": 5.9e-06, "coefficient_at_300_K_cm³_per_s": 6e-15, "cross_section_cm²": {"150 K": 7.7e-24, "450 K": 9.2e-21}, "its_activation_energy_near_300_K_eV": 0.17}}, "agreement_between_methods": {"the_level_lies": {"in the gap's lower half": "HSE06, DD-r²SCAN and HISS", "outside the gap": "r²SCAN"}, "the_lower_barrier_on_the_curves_is": {"the hole's": "HSE06, DD-r²SCAN and HISS"}, "the_electron's_capture_is": {"inverted": "HSE06, DD-r²SCAN and HISS"}, "the_hole's_capture_is": {"not inverted": "HSE06, DD-r²SCAN and HISS"}, "range_of_λ_among_the_hybrids_as_percent_of_its_mean": 26}, "atoms_in_HSE06": {"orbital_that_takes_the_carrier": "By Löwdin's projections at x = 0.5 and one k-point, which can make like atoms differ, it has 60% on O4 (mostly p), 20% on O6 (mostly p) and 6% on Cl1 (mostly p), and 4% on the half of the atoms that is furthest from the defect.", "bonds_and_near_distances_that_change_most_Å_from_+3_to_+2": ["O4–O6 2.32 → 2.57", "Al4–O4 2.011 → 1.867", "O3–Al3 1.918 → 2.046", "O6–Al6 2.075 → 1.958", "Al3–O4 1.898 → 1.782", "Al1–Cl1 2.633 → 2.519", "Al5–O7 1.849 → 1.919"], "columns": "atom | place at x = 0, in Å from the defect's middle | move to x = 1, in Å | moments at x = 0 and 1, in μB | Bader charges likewise", "nearest_atoms": ["Cl1 | -0.40 -0.18 0.32 | 0.02 -0.07 -0.10 | 0.07 0.16 | 0.25 0.23", "Al1 | 1.19 -1.53 -1.28 | -0.01 0.00 0.01 | 0.00 0.00 | 2.57 2.57", "Al2 | 1.22 1.53 -1.75 | 0.00 0.01 0.03 | 0.00 0.00 | 2.57 2.57", "Al3 | 1.24 1.58 1.12 | -0.13 0.00 0.08 | 0.00 0.01 | 2.58 2.58", "O2 | -2.09 -1.68 -0.36 | 0.01 0.00 -0.01 | 0.68 0.65 | -1.07 -1.10", "O3 | 2.50 1.39 -0.32 | -0.01 0.01 0.01 | 0.00 0.00 | -1.73 -1.72", "O4 | -0.35 1.51 2.15 | -0.08 -0.06 -0.08 | -0.62 0.02 | -1.14 -1.68", "O5 | -2.69 0.10 1.99 | -0.04 -0.02 -0.03 | -0.01 0.01 | -1.68 -1.69", "Al4 | -1.34 0.16 3.26 | 0.03 0.05 -0.11 | -0.01 0.00 | 2.59 2.59", "Al5 | -1.31 2.97 2.75 | 0.06 -0.08 -0.01 | -0.01 0.00 | 2.59 2.59", "O6 | 0.23 2.81 3.98 | 0.00 0.08 0.11 | -0.22 0.00 | -1.54 -1.72", "O7 | -2.00 4.11 4.04 | 0.01 0.00 -0.01 | 0.00 0.00 | -1.73 -1.72", "Al6 | -1.29 2.81 5.40 | 0.04 0.02 -0.02 | 0.00 0.00 | 2.59 2.59"]}, "curves_in_HSE06": {"columns": "x | Q in u½Å | the cell's energy in eV above its own minimum, of Cl_O–v_Al(+3) | of Cl_O–v_Al(+2). Brackets mark a point that the curve leaves out, as one charge's electrons are changing their state there or before it, and a dash one that wasn't obtained.", "points": ["-1.68 | -2.97 | 2.525 | (4.063)", "-1.23 | -2.18 | 1.399 | (2.667)", "-0.81 | -1.44 | 0.604 | (1.742)", "-0.40 | -0.71 | 0.145 | (1.153)", "0.00 | 0.00 | 0.000 | (0.761)", "0.25 | 0.44 | 0.055 | 0.500", "0.50 | 0.88 | 0.216 | 0.244", "0.75 | 1.32 | 0.475 | 0.064", "1.00 | 1.76 | 0.810 | 0.000", "1.37 | 2.42 | (1.274) | 0.151", "1.74 | 3.07 | – | 0.609", "2.11 | 3.73 | – | 1.409", "2.49 | 4.40 | – | 2.611"]}, "host_crystal": {"primitive_cell_Å": ["-4.7596 0.0000 0.0000", "2.3798 -4.1219 0.0000", "-2.3798 1.3740 4.3321"], "supercell_matrix": [[-2, -3, -1], [0, 2, -1], [3, 0, -1]], "nearest_image_Å": 12.7, "means_over_directions_in_r²SCAN": {"optical_permittivity": 3.1, "static_permittivity": 10.1, "mean_longitudinal_optical_phonon_meV": 108}, "masses_of_one_band_and_valley_in_HSE06": {"electron": {"density_of_states": 0.38, "harmonic_mean": 0.38}, "hole": {"density_of_states": 2.1, "harmonic_mean": 0.9}}}, "notes_on_the_results": {"notes_with_values_in_HSE06_unless_they_name_another_method": ["The search for starts, in HSE06 or r²SCAN, met a state well under its own lowest Cl_O–v_Al(+3), at this charge or another, in which the host had rearranged further or another defect had formed. That state wasn't taken as a start.", "In the search for starts Cl_O–v_Al(+3) had another spin within 0.1 eV, so its spin is undecided.", "In r²SCAN the search's lowest Cl_O–v_Al(+3) had a net spin of 3 μB, but that method's values here are at HSE06's spin.", "Cl_O–v_Al(+3) has opposed moments, and may be a broken-symmetry stand-in for its true spin state.", "The search for starts, in HSE06 or r²SCAN, met a state well under its own lowest Cl_O–v_Al(+2), at this charge or another, in which the host had rearranged further or another defect had formed. That state wasn't taken as a start.", "In the search for starts Cl_O–v_Al(+2) had another spin within 0.1 eV, so its spin is undecided.", "In HSE06, DD-r²SCAN and HISS Cl_O–v_Al(+2) changes its electronic state on the way to the conduction band, probably as its remaining hole hops to the carrier's atom. Its curve is extended from before that change.", "In r²SCAN an atom ended over 0.25 Å from its start, so the values are for another structure than HSE06's.", "In r²SCAN the level lies outside the gap, so one of the two charges would give up its carrier to a band.", "In r²SCAN the two states didn't keep one localised orbital and their own minima along the line, so there are no curves."]}, "run_times": ["HSE06 relaxation and search for lower electronic states in our DFT code, 3 runs (189 atoms): 23 to 36 s each on one H100.", "HSE06 in our DFT code: both charges' relaxations, the points of both curves, and the searches for lower electronic states (189 atoms): 197 s on one H100.", "HSE06 relaxation of the perfect supercell, and band edges in the primitive cell, in our DFT code (190 atoms): 22 s on one H200.", "HSE06 electron–phonon couplings with the band edges in our DFT code (189 atoms): 127 s on one H100.", "DD-r²SCAN in our DFT code: both charges' relaxations, the points of both curves, and the searches for lower electronic states (189 atoms): 269 s on one H100.", "DD-r²SCAN relaxation of the perfect supercell, and band edges in the primitive cell, in our DFT code (190 atoms): 14 s on one H200.", "HISS in our DFT code: both charges' relaxations, the points of both curves, and the searches for lower electronic states (189 atoms): 238 s on one H100.", "HISS relaxation of the perfect supercell, and band edges in the primitive cell, in our DFT code (190 atoms): 28 s on one H200.", "r²SCAN in our DFT code: both charges' relaxations, the points of both curves, and the searches for lower electronic states (189 atoms): 1,348 s on 32 vCPUs (AMD EPYC 9755).", "r²SCAN relaxation of the perfect supercell, and band edges in the primitive cell, in our DFT code (190 atoms): 12 s on 32 vCPUs (AMD EPYC)."]}